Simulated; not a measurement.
{"material": "amorphous SiO₂/largely crystalline HfO₂ with an oxide layer of 50% Dy and 50% Gd, at 3.6×10¹⁴ cations/cm²", "family": "thinner and thicker dipole layers between amorphous silica and largely crystalline hafnia", "design": {"dopant": "Dy", "codopant": "Gd", "share": 50, "cations": 4}, "added_cations_1e14_per_cm2": {"Dy": 1.81, "Gd": 1.81}, "method": "Learned potentials made this structure. NEP89 quenched the two films, and PET-MAD relaxed them, and then, with every mass set to 25 u, melted the middle of the stack at 5000 K, held it at 3200 K for 4.5 ps, cooled it to 1400 K in 9 ps and then to 100 K, and relaxed it. r²SCAN in VASP at 420 eV (PAW, Γ point, dipole correction) then relaxed it for up to 12 steps, towards 0.12 eV/Å. Atoms tagged 0 stayed where the potentials put them, and those tagged 2 moved as one body. A threshold shift is the vacuum step of a blank, which is the same stack with a layer of HfO₂, less this stack's. The learned potential is poor for open 4f shells, so it melted Y in place of Dy, and only the DFT relaxation tells the two apart. There Dy is trivalent, with its 4f electrons held in the core, so their levels are left out of the gap. The learned potential is poor for open 4f shells, so it melted Y in place of Gd, and only the DFT relaxation tells the two apart. There Gd is trivalent, with its 4f electrons held in the core, so their levels are left out of the gap. Our DFT code has no PAW file of Eu, Gd or Yb with 4f in the core, so VASP calculated these cells. The undoped ones are our DFT code's. The blank's layer has as many cations as this one. What HSE06 adds to the blank is taken from a blank with eight. No cell was tested for whether bonds still join the silica to the hafnia.", "check_against_measurements": "At this dose the method failed its check. With La, Al and Y, mean shifts from the blank were 0.165 V off, where predicting no shift gives 0.166, though the three came out in the measured order. From the stack with no layer, which wasn't the check's zero, they were 0.05 V off. The measured values were interpolated or scaled from other doses, and the other elements and quantities are unchecked at this one. Measured with Dy alone, in other stacks: about −0.25 V from a 1 nm cap, of which an unknown share reached the interface (Van Elshocht et al., Journal of Vacuum Science and Technology B 27, 209, 2009). Measured with Gd alone, in other stacks: about −0.35 V from a cap of unknown dose, though +0.11 V without the gate's silicon overlayer (Caraveo-Frescas et al., Applied Physics Letters, 2012).", "limits": "There is no silicon channel, gate metal or fixed charge, and the layer was put at the interface by hand. The potentials have no explicit long-range electrostatics. PET-MAD's energies favour large dipoles more than r²SCAN's do, so it probably exaggerates differences between layers. The slab's free faces can set its gap. The melt's height is fixed by an assumed volume for each oxide, which the added thickness mostly repeats.", "note": "This is one small glass. Its step scatters from glass to glass by 0.6 to 1.2 V, depending on the layer, so only the mean of many is a prediction. A state's shares are of its weight inside VASP's PAW spheres, and another division would give other shares.", "caution": "Some of these results are doubtful; see the notes after them.", "zero_of_the_shifts": "The blank only adds HfO₂ to HfO₂, which should shift nothing, yet its vacuum step lies 0.21 ± 0.05 V from that of the stack with no layer, for an unknown cause. So the zero of these shifts is unsure by about that much, and those from the blank were mostly more negative than the measured ones.", "threshold_shift_of_all_cells_V": {"mean": -0.305, "standard_error": 0.072, "cells": 127, "mean_from_the_stack_with_no_layer": -0.09}, "r2SCAN": {"vacuum_step_hafnia_less_silica_eV": -1.513, "slab_gap_eV": 4.154, "highest_filled_state_shares": {"O": 0.91, "Si": 0.01, "Hf": 0.0, "Gd": 0.08, "Dy": 0.0}, "lowest_empty_state_shares": {"O": 0.13, "Si": 0.0, "Hf": 0.86, "Gd": 0.0, "Dy": 0.0}, "threshold_shift_V": 0.453, "largest_force_left_eV_per_angstrom": 0.094, "dopants": {"Dy": {"effective_coordination_number": 5.36, "oxygen_bond_angstrom": 2.243, "share_of_its_oxygens_on_Si": 0.33, "share_of_its_oxygens_on_Hf": 0.78}, "Gd": {"effective_coordination_number": 3.68, "oxygen_bond_angstrom": 2.173, "share_of_its_oxygens_on_Si": 0.89, "share_of_its_oxygens_on_Hf": 0.33}}, "Si_O_Si_bridges": 41, "oxygens_on_one_Si": 14, "O_O_bonds": 0}, "structure_from_the_learned_potentials": {"cell_angstrom": [10.5, 10.5, 28.0], "elements": "O O Si O O O O Si Si O O Si O O O Si O O Si Si Si O O Si O O O Si O O Si Si O O O O O Si Si O O O Si Si O O Si O O Si O O O O O O O O O Si O Si Si O O O O Si Si O O Si Hf O O O Hf Hf O O O Hf O Hf O Hf Hf O O Hf Hf O O O O Hf O O O O Hf Hf O Hf Hf O O O O O O O O O Hf Hf Hf Hf O O O O O Hf O O Hf O O O O Hf O O O Hf Hf O O O Hf O O O O O O O Gd Dy O O Gd Dy", "tags": "1000101110101100011011011111001100111011010100010001010111100101000010001122121211112122222221222112121221121122111212221221111111121222112212211111111111", "positions_angstrom": [[0.021, 4.095, 14.05], [0.514, 7.755, 8.222], [7.578, 5.099, 6.261], [5.448, 2.96, 7.615], [2.354, 2.528, 12.711], [6.96, 9.418, 6.044], [0.273, 7.665, 11.504], [10.408, 5.51, 13.311], [2.907, 0.374, 9.798], [1.35, 4.02, 5.676], [3.528, 8.798, 14.123], [0.034, 3.964, 6.661], [1.668, 10.341, 12.907], [6.174, 9.418, 11.714], [3.249, 5.728, 5.907], [6.077, 6.374, 8.514], [7.47, 6.648, 5.687], [8.075, 7.783, 11.543], [1.395, 1.359, 12.265], [3.808, 7.034, 6.671], [6.089, 4.161, 10.477], [6.251, 4.17, 12.11], [5.039, 7.69, 5.842], [6.397, 3.844, 13.715], [1.378, 5.522, 12.505], [1.572, 0.971, 10.603], [7.079, 3.034, 9.775], [6.88, 8.31, 12.637], [6.71, 7.757, 7.948], [0.316, 5.029, 7.852], [6.899, 1.357, 9.807], [3.973, 7.408, 13.343], [4.504, 6.445, 8.045], [2.979, 3.756, 7.748], [9.26, 5.525, 12.167], [3.757, 10.166, 10.978], [10.291, 6.739, 14.278], [4.164, 3.02, 8.572], [9.32, 6.818, 11.187], [10.296, 1.511, 12.423], [4.05, 3.232, 5.424], [1.776, 6.164, 9.937], [5.555, 2.891, 6.009], [2.344, 9.906, 14.3], [9.461, 0.794, 8.855], [3.743, 1.508, 8.98], [9.966, 0.881, 7.325], [5.565, 1.334, 10.749], [0.534, 10.145, 7.013], [2.902, 4.169, 6.156], [2.411, 9.718, 8.752], [6.243, 5.776, 10.038], [6.595, 4.036, 5.496], [1.894, 4.008, 16.174], [0.008, 2.388, 7.049], [4.995, 0.613, 13.261], [7.693, 8.72, 13.976], [3.057, 7.444, 11.939], [9.602, 6.294, 9.693], [0.559, 6.25, 8.863], [9.084, 4.483, 6.095], [5.133, 0.143, 11.73], [1.488, 8.949, 7.666], [4.574, 3.835, 9.921], [8.576, 0.774, 6.515], [6.12, 1.372, 5.833], [6.996, 5.216, 7.796], [7.029, 0.372, 6.77], [1.698, 6.759, 11.459], [2.605, 8.134, 6.78], [6.599, 0.377, 8.394], [6.583, 7.89, 6.323], [9.36, 2.738, 14.819], [8.738, 10.186, 16.61], [6.48, 5.402, 22.568], [1.561, 0.154, 20.762], [4.796, 1.387, 15.054], [2.672, 8.901, 21.044], [8.212, 5.46, 18.721], [9.338, 3.652, 20.564], [5.887, 4.368, 17.593], [1.848, 1.923, 16.837], [5.507, 1.747, 18.872], [9.383, 3.567, 18.443], [4.037, 1.904, 22.532], [1.736, 8.779, 17.303], [0.085, 0.15, 22.149], [4.091, 0.154, 20.568], [9.286, 1.903, 22.523], [2.675, 1.904, 21.053], [7.922, 5.401, 21.04], [9.284, 5.406, 22.519], [6.481, 8.897, 22.568], [0.182, 9.127, 18.496], [1.228, 1.902, 22.576], [5.336, 0.148, 22.153], [4.088, 3.651, 20.569], [5.398, 9.047, 18.613], [7.922, 0.705, 10.836], [6.807, 3.649, 20.761], [4.386, 7.283, 18.466], [5.335, 7.149, 22.146], [2.883, 0.817, 14.96], [5.336, 3.65, 22.154], [7.923, 1.901, 21.046], [8.179, 8.865, 18.887], [3.212, 5.347, 18.789], [1.558, 3.652, 20.763], [3.58, 6.092, 14.144], [2.95, 8.773, 18.967], [9.335, 7.15, 20.557], [6.808, 0.15, 20.759], [8.388, 7.255, 16.662], [8.789, 3.797, 16.484], [4.49, 3.328, 18.477], [0.083, 3.652, 22.152], [7.137, 5.474, 16.626], [2.672, 5.403, 21.046], [1.227, 5.404, 22.57], [9.339, 0.155, 20.561], [5.827, 6.98, 17.083], [4.086, 7.149, 20.562], [6.48, 1.898, 22.572], [4.313, 0.256, 18.426], [8.258, 1.908, 18.927], [0.304, 1.664, 15.525], [9.391, 0.243, 18.402], [2.553, 0.097, 17.299], [0.18, 1.955, 18.12], [0.268, 5.128, 18.556], [5.421, 0.144, 16.485], [0.083, 7.151, 22.144], [0.461, 7.135, 16.995], [1.554, 7.152, 20.752], [4.038, 8.899, 22.519], [7.922, 8.9, 21.038], [1.766, 5.568, 17.351], [3.016, 7.204, 16.972], [6.806, 7.151, 20.751], [1.229, 8.898, 22.568], [9.458, 7.19, 18.423], [9.287, 8.902, 22.514], [4.036, 5.404, 22.524], [7.463, 2.629, 14.055], [1.222, 9.267, 15.312], [3.909, 2.454, 16.663], [2.824, 2.03, 18.905], [5.582, 7.382, 13.039], [9.804, 0.067, 10.766], [6.841, 9.0, 16.972], [4.918, 3.316, 14.237], [6.86, 5.077, 14.687], [2.76, 4.151, 14.026], [9.548, 8.501, 15.119]]}, "structure_after_r2SCAN": {"cell_angstrom": [10.5, 10.5, 28.0], "elements": "O O Si O O O O Si Si O O Si O O O Si O O Si Si Si O O Si O O O Si O O Si Si O O O O O Si Si O O O Si Si O O Si O O Si O O O O O O O O O Si O Si Si O O O O Si Si O O Si Hf O O O Hf Hf O O O Hf O Hf O Hf Hf O O Hf Hf O O O O Hf O O O O Hf Hf O Hf Hf O O O O O O O O O Hf Hf Hf Hf O O O O O Hf O O Hf O O O O Hf O O O Hf Hf O O O Hf O O O O O O O Gd Dy O O Gd Dy", "tags": "1000101110101100011011011111001100111011010100010001010111100101000010001122121211112122222221222112121221121122111212221221111111121222112212211111111111", "positions_angstrom": [[0.195, 3.814, 13.91], [0.514, 7.755, 8.222], [7.578, 5.099, 6.261], [5.448, 2.96, 7.615], [2.467, 2.268, 12.636], [6.96, 9.418, 6.044], [0.394, 7.492, 11.524], [10.577, 5.243, 13.213], [2.926, 0.353, 9.783], [1.35, 4.02, 5.676], [3.61, 8.558, 13.989], [0.034, 3.964, 6.661], [1.673, 10.1, 12.817], [6.276, 9.262, 11.522], [3.249, 5.728, 5.907], [6.077, 6.374, 8.514], [7.47, 6.648, 5.687], [8.214, 7.685, 11.519], [1.444, 1.149, 12.251], [3.808, 7.034, 6.671], [6.133, 4.131, 10.428], [6.347, 4.041, 12.038], [5.039, 7.69, 5.842], [6.577, 3.558, 13.584], [1.522, 5.292, 12.37], [1.55, 0.861, 10.586], [7.104, 3.006, 9.695], [6.969, 8.203, 12.533], [6.71, 7.757, 7.948], [0.316, 5.029, 7.852], [6.939, 1.349, 9.786], [4.106, 7.195, 13.21], [4.504, 6.445, 8.045], [2.979, 3.756, 7.748], [9.379, 5.342, 12.11], [3.799, 10.086, 10.909], [10.493, 6.455, 14.202], [4.164, 3.02, 8.572], [9.428, 6.685, 11.206], [10.34, 1.358, 12.517], [4.05, 3.232, 5.424], [1.83, 6.096, 9.846], [5.555, 2.891, 6.009], [2.413, 9.638, 14.179], [9.461, 0.794, 8.855], [3.743, 1.508, 8.98], [9.966, 0.881, 7.325], [5.606, 1.257, 10.72], [0.534, 10.145, 7.013], [2.902, 4.169, 6.156], [2.411, 9.718, 8.752], [6.259, 5.757, 10.031], [6.595, 4.036, 5.496], [2.026, 3.609, 16.028], [0.008, 2.388, 7.049], [5.13, 0.312, 13.174], [7.776, 8.6, 13.882], [3.2, 7.252, 11.811], [9.622, 6.265, 9.676], [0.559, 6.25, 8.863], [9.084, 4.483, 6.095], [5.219, -0.016, 11.615], [1.488, 8.949, 7.666], [4.598, 3.812, 9.924], [8.576, 0.774, 6.515], [6.12, 1.372, 5.833], [6.996, 5.216, 7.796], [7.029, 0.372, 6.77], [1.814, 6.586, 11.398], [2.605, 8.134, 6.78], [6.599, 0.377, 8.394], [6.583, 7.89, 6.323], [9.586, 2.329, 14.466], [8.852, 9.788, 16.44], [6.649, 4.947, 22.34], [1.73, -0.301, 20.534], [4.938, 1.064, 14.955], [2.841, 8.446, 20.816], [8.393, 5.032, 18.499], [9.506, 3.198, 20.335], [6.07, 3.91, 17.392], [1.996, 1.508, 16.646], [5.657, 1.299, 18.644], [9.553, 3.113, 18.19], [4.206, 1.449, 22.304], [1.893, 8.352, 17.114], [0.254, -0.304, 21.921], [4.26, -0.3, 20.34], [9.455, 1.449, 22.295], [2.844, 1.449, 20.825], [8.091, 4.947, 20.812], [9.453, 4.952, 22.291], [6.65, 8.442, 22.34], [0.328, 8.728, 18.267], [1.397, 1.447, 22.348], [5.505, -0.306, 21.925], [4.257, 3.196, 20.341], [5.526, 8.611, 18.39], [7.966, 0.738, 10.852], [6.976, 3.195, 20.533], [4.538, 6.836, 18.25], [5.504, 6.694, 21.918], [3.002, 0.532, 14.818], [5.504, 3.195, 21.926], [8.092, 1.446, 20.818], [8.326, 8.425, 18.679], [3.394, 4.907, 18.594], [1.727, 3.197, 20.535], [3.765, 5.853, 13.98], [3.096, 8.329, 18.76], [9.504, 6.696, 20.329], [6.977, -0.304, 20.531], [8.554, 6.863, 16.454], [8.964, 3.374, 16.265], [4.67, 2.894, 18.285], [0.252, 3.197, 21.924], [7.352, 5.038, 16.493], [2.84, 4.949, 20.818], [1.396, 4.95, 22.342], [9.508, -0.299, 20.333], [6.014, 6.527, 16.948], [4.255, 6.694, 20.334], [6.649, 1.443, 22.344], [4.456, -0.184, 18.223], [8.424, 1.474, 18.714], [0.447, 1.277, 15.342], [9.546, -0.168, 18.2], [2.718, -0.332, 17.094], [0.338, 1.494, 17.915], [0.451, 4.617, 18.39], [5.539, -0.253, 16.302], [0.252, 6.696, 21.916], [0.631, 6.7, 16.892], [1.723, 6.697, 20.524], [4.207, 8.445, 22.29], [8.091, 8.446, 20.81], [1.909, 5.137, 17.217], [3.167, 6.772, 16.778], [6.974, 6.696, 20.523], [1.398, 8.444, 22.34], [9.589, 6.797, 18.218], [9.456, 8.448, 22.286], [4.205, 4.95, 22.296], [7.656, 2.344, 13.82], [1.318, 8.936, 15.176], [4.035, 2.114, 16.48], [2.999, 1.582, 18.699], [5.708, 7.246, 12.925], [9.777, -0.102, 10.724], [6.958, 8.581, 16.766], [5.125, 2.987, 14.13], [7.048, 4.774, 14.557], [2.986, 3.877, 13.954], [9.648, 8.206, 14.976]]}, "notes_on_the_results": {"known_limit": "Where our DFT code holds a lanthanide's 4f shell in the core, it uses pslibrary's PAW files with an added f projector. That projector was set by agreement with VASP, so a repeat in VASP isn't wholly independent. "}, "run_times": ["melt and quench of 2 cells with the learned potential PET-MAD, 64 runs (154 atoms): 1,922 to 4,210 s each on 4 vCPUs (AMD EPYC, Intel Xeon).", "r²SCAN relaxation in VASP, 128 runs (154 atoms): 624 to 10,352 s each on 16 vCPUs (AMD EPYC, Intel Xeon).", "HSE06 single point in VASP, 4 runs (154 atoms): 999 to 1,909 s each on 16 vCPUs (AMD EPYC, Intel Xeon)."]}